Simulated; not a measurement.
{"formula": "Sc4Pt5Cu", "space_group": "P4/mmm", "property": "relaxed structure and formation energy", "method": {"name": "r²SCAN", "program": "our DFT code", "known_error": "On alloys and other crystals with few anions or none in our tests, it missed measured formation enthalpies by 0.05 eV per atom and volumes by 1.5% on average. Its competing phases and elements may have used any of our builds. Put on one zero, their energies agreed within 0.13 meV per atom in nine of ten, but about one magnetic run in fifty ended in another state."}, "notes": ["A learned potential took the relaxation's first steps, and DFT finished it. No distortion of lower symmetry was looked for, except any that an order of spins or orbitals brings, so the crystal may be unstable against one.", "The values with spin–orbit coupling rest on a further run, with no atom moved. All the others leave it out. In our tests on six compounds, our DFT code and VASP differed by 0.01 eV per atom on average in the coupling's effect on the formation energy.", "The hull is built from a list of measured and predicted phases of these elements, in the same method. Most of those were relaxed by a learned potential and then loosely by DFT, which in a few left the potential's cell as it was.", "In our tests the cohesive energies of 22 transition metals missed by 0.4 eV per atom on average, and a compound carries its elements' errors in proportion.", "The states at the Fermi level are averaged over about 0.1 eV.", "A label such as Sc1 counts that element's sites, in the structure's order.", "The formation energy is relative to hcp Sc (ferromagnetic in r²SCAN, unlike the real metal; the moments lower that metal by about 40 meV per Sc atom), fcc Pt and fcc Cu.", "Our list of phases has no other structure of this formula, so none was compared."], "values": {"formation_energy_eV_per_atom": -1.144, "energy_above_hull_meV_per_atom": 29, "cohesive_energy_eV_per_atom": 5.98, "band_gap_eV": 0.0, "states_at_fermi_level_per_eV_per_atom": 0.34, "unenhanced_sommerfeld_coefficient_mJ_per_K2_per_mol_of_atoms": 0.81, "density_g_per_cm3": 12.08, "volume_Å3_per_atom": 16.75, "magnetic_order": "none", "formation_energy_with_spin_orbit_eV_per_atom": -1.118, "band_gap_with_spin_orbit_eV": 0.0, "states_at_fermi_level_with_spin_orbit_per_eV_per_atom": 0.35, "dimensions_of_bonding": 3, "is_polar": false, "nearest_neighbours_Å": {"Pt–Pt": 2.69, "Sc–Cu": 2.69, "Sc–Pt": 2.74}, "neighbours": {"Sc1": "8 Pt (4 at 2.81 and 4 at 2.85 Å) and 6 Sc (1 at 3.12, 1 at 3.13 and 4 at 3.37 Å)", "Sc2": "1 Cu at 2.69 Å, 8 Pt (4 at 2.74 and 4 at 2.89 Å) and 5 Sc (1 at 3.13 and 4 at 3.37 Å)", "Pt1": "8 Sc at 2.85 Å and 2 Pt at 3.05 Å", "Pt2": "8 Sc (4 at 2.81 and 4 at 2.89 Å) and 2 Pt at 2.99 and 3.05 Å", "Pt3": "2 Pt at 2.69 and 2.99 Å, 4 Cu at 2.73 Å and 4 Sc at 2.74 Å", "Cu": "2 Sc at 2.69 Å and 8 Pt at 2.73 Å"}, "shortest_distances_of_other_pairs_Å": {"Cu–Cu": 3.37}, "lowest_mixture_of_other_formulas": [{"formula": "ScPt", "space_group": "Cmcm", "share_of_atoms": 0.6, "formation_energy_eV_per_atom": -1.32, "structure_is_from": "OQMD"}, {"formula": "ScPt2Cu", "space_group": "P4/mmm", "share_of_atoms": 0.4, "formation_energy_eV_per_atom": -0.954, "structure_is_from": "OQMD"}], "energy_above_that_mixture_meV_per_atom": 29}, "structure": {"cell": {"a": 3.368, "c": 14.766}, "sites": [["Sc", "2g", 0, 0, 0.1055], ["Sc", "2g", 0, 0, 0.3177], ["Pt", "1c", 0.5, 0.5, 0], ["Pt", "2h", 0.5, 0.5, 0.2065], ["Pt", "2h", 0.5, 0.5, 0.409], ["Cu", "1b", 0, 0, 0.5]], "relaxed_in": "r²SCAN", "before_relaxation": {"source": "a calculated one from the Alexandria database", "space_group": "P4/mmm", "cell": {"a": 3.289, "c": 15.858}, "sites": [["Sc", "2g", 0, 0, 0.107], ["Sc", "2g", 0, 0, 0.3192], ["Pt", "1c", 0.5, 0.5, 0], ["Pt", "2h", 0.5, 0.5, 0.2114], ["Pt", "2h", 0.5, 0.5, 0.4118], ["Cu", "1b", 0, 0, 0.5]]}}, "notes_on_the_results": {"notes": ["The ScPt in the mixture lies 15 meV per atom below a measured form, which is in space group Pm-3m (COD 1523662).", "No lower state came from starting with parallel spins. The first, coarse run had moments, which died in the relaxation."]}, "run_times": {"relaxation_and_ground_state": ["The learned potential PET-MAD, first guess at the structure, which DFT may not use (10 atoms): 12 s on 4 vCPUs (AMD EPYC).", "Our DFT code, r²SCAN single point, 5 runs (10 atoms): from 12 s (256 k-points, light settings) to 24 s (512 k-points) on 4 vCPUs (AMD EPYC), summing to 87 s.", "Our DFT code, r²SCAN relaxation, 2 runs (10 atoms, 256 k-points, spin-polarised, 7 steps): 20 to 23 s each on 16 vCPUs (AMD EPYC).", "Our DFT code, r²SCAN single point with band energies (10 atoms, 256 k-points, bands at 141 k-points): 12 s on 16 vCPUs (AMD EPYC).", "Our DFT code, r²SCAN single point with density of states (10 atoms, 100 k-points, 800-point k-mesh for the density of states): 23 s on 4 vCPUs (AMD EPYC).", "Our DFT code, r²SCAN+SOC single point with density of states (10 atoms, 100 k-points, 800-point k-mesh for the density of states): 21 s on 16 vCPUs (AMD EPYC).", "Together these used 28 vCPU-minutes."]}}